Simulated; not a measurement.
{"formula": "C4H7LiO6", "space_group": "P2_1/c", "property": "electric field gradients and quadrupole couplings", "method": {"name": "r²SCAN+rVV10", "program": "dft", "known_error": "In our tests on 74 crystals, 83 quadrupole couplings of various elements lay typically 10% from the measured ones, and within 25% four times in five, though small ones can be far off."}, "notes": ["The gradients are for atoms at rest. Vzz is the tensor's principal value of largest size. A coupling is the size of eQVzz/h, for the isotope's tabulated quadrupole moment Q (Stone, IAEA, INDC(NDS)-0833, 2021). A site's number counts its element's sites in the structure's order.", "Our tests had no ²H. Where water or a CH₃, NH₃ or NH₄ group turns, a measured coupling is an average, and can be far smaller.", "The remaining notes are on the crystal's structure and ground state.", "The gap in r²SCAN+rVV10 is typically 20 to 30% too narrow, by our tests."], "caution": "Some of these results are doubtful; see the notes after them.", "values": {"sites": {"Li": {"Vzz_1e21_V_per_m2": 0.127, "asymmetry": 0.67, "Vzz_axis": "at 73° to its shortest bond (to O)", "isotope": "7Li", "quadrupole_coupling_size_MHz": 0.123, "highest_NQR_line_MHz": 0.066}, "H1": {"Vzz_1e21_V_per_m2": 2.73, "asymmetry": 0.06, "isotope": "2H", "quadrupole_coupling_size_MHz": 0.189, "highest_NQR_line_MHz": 0.145}, "H2": {"Vzz_1e21_V_per_m2": 2.82, "asymmetry": 0.06, "isotope": "2H", "quadrupole_coupling_size_MHz": 0.195, "highest_NQR_line_MHz": 0.149}, "H3": {"Vzz_1e21_V_per_m2": 3.1, "asymmetry": 0.14, "isotope": "2H", "quadrupole_coupling_size_MHz": 0.214, "highest_NQR_line_MHz": 0.168}, "H4": {"Vzz_1e21_V_per_m2": 3.29, "asymmetry": 0.13, "isotope": "2H", "quadrupole_coupling_size_MHz": 0.227, "highest_NQR_line_MHz": 0.178}, "H5": {"Vzz_1e21_V_per_m2": 1.14, "asymmetry": 0.41, "isotope": "2H", "quadrupole_coupling_size_MHz": 0.079, "highest_NQR_line_MHz": 0.067}, "H6": {"Vzz_1e21_V_per_m2": 3.49, "asymmetry": 0.16, "isotope": "2H", "quadrupole_coupling_size_MHz": 0.241, "highest_NQR_line_MHz": 0.191}, "H7": {"Vzz_1e21_V_per_m2": 3.85, "asymmetry": 0.12, "isotope": "2H", "quadrupole_coupling_size_MHz": 0.266, "highest_NQR_line_MHz": 0.208}, "C1": {"Vzz_1e21_V_per_m2": 3.06, "asymmetry": 0.58}, "C2": {"Vzz_1e21_V_per_m2": 3.34, "asymmetry": 0.42}, "C3": {"Vzz_1e21_V_per_m2": 3.62, "asymmetry": 0.6}, "C4": {"Vzz_1e21_V_per_m2": 3.53, "asymmetry": 0.36}, "O1": {"Vzz_1e21_V_per_m2": -12.1, "asymmetry": 0.84, "isotope": "17O", "quadrupole_coupling_size_MHz": 7.48, "highest_NQR_line_MHz": 2.03}, "O2": {"Vzz_1e21_V_per_m2": -14.2, "asymmetry": 0.25, "isotope": "17O", "quadrupole_coupling_size_MHz": 8.77, "highest_NQR_line_MHz": 2.6}, "O3": {"Vzz_1e21_V_per_m2": -14.1, "asymmetry": 0.77, "isotope": "17O", "quadrupole_coupling_size_MHz": 8.72, "highest_NQR_line_MHz": 2.4}, "O4": {"Vzz_1e21_V_per_m2": 10.4, "asymmetry": 0.76, "isotope": "17O", "quadrupole_coupling_size_MHz": 6.44, "highest_NQR_line_MHz": 1.77}, "O5": {"Vzz_1e21_V_per_m2": -13.3, "asymmetry": 0.4, "isotope": "17O", "quadrupole_coupling_size_MHz": 8.25, "highest_NQR_line_MHz": 2.4}, "O6": {"Vzz_1e21_V_per_m2": 11.4, "asymmetry": 0.09, "isotope": "17O", "quadrupole_coupling_size_MHz": 7.07, "highest_NQR_line_MHz": 2.12}}}, "structure": {"cell": {"a": 5.778, "b": 5.775, "c": 19.391, "beta": 106.16}, "sites": [["Li", "4e", 0.0101, 0.1004, 0.2258], ["H", "4e", 0.0166, 0.2498, 0.5907], ["H", "4e", 0.0252, 0.7443, 0.0322], ["H", "4e", 0.1356, 0.7447, 0.6683], ["H", "4e", 0.1458, 0.2423, 0.8538], ["H", "4e", 0.3966, 0.2461, 0.5045], ["H", "4e", 0.4142, 0.2491, 0.2731], ["H", "4e", 0.4247, 0.2263, 0.195], ["C", "4e", 0.1657, 0.7488, 0.4449], ["C", "4e", 0.1899, 0.7473, 0.0157], ["C", "4e", 0.3509, 0.7417, 0.4051], ["C", "4e", 0.4104, 0.7467, 0.0779], ["O", "4e", 0.0038, 0.2237, 0.8122], ["O", "4e", 0.2856, 0.729, 0.3389], ["O", "4e", 0.3114, 0.2374, 0.2237], ["O", "4e", 0.3809, 0.244, 0.4329], ["O", "4e", 0.382, 0.7514, 0.6392], ["O", "4e", 0.4206, 0.2483, 0.0609]], "relaxed_in": "r²SCAN+rVV10", "starting_structure": "a measured one from the Crystallography Open Database"}, "ground_state": {"method": "r²SCAN+rVV10", "program": "dft", "energy_above_hull_meV_per_atom": 116, "magnetic_order": "none"}, "notes_on_the_results": {"notes": ["Where the asymmetry is near 1, Vzz's sign and axis say little."]}, "run_times": {"this_property": ["r²SCAN+rVV10 single point with electric field gradients (72 atoms, 64 k-points): 25 s on 16 vCPUs (AMD EPYC)."]}}